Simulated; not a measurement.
{"material": "amorphous SiO₂/largely crystalline HfO₂ with an oxide layer of 75% Al and 25% Lu", "family": "dipole layers between amorphous silica and largely crystalline hafnia", "design": {"dopant": "Al", "codopant": "Lu", "share": 25}, "added_cations_1e14_per_cm2": {"Al": 5.44, "Lu": 1.81}, "method": "Learned potentials made this structure. NEP89 quenched the two films, and PET-MAD relaxed them, and then, with every mass set to 25 u, melted the middle of the stack at 5000 K, held it at 3200 K for 4.5 ps, cooled it to 1400 K in 9 ps and then to 100 K, and relaxed it. r²SCAN at 500 eV (PAW, Γ point, dipole correction) then relaxed it for up to 12 steps, towards 0.12 eV/Å. Atoms tagged 0 stayed where the potentials put them, and those tagged 2 moved as one body. The undoped stacks' and crystalline oxides' values were calculated beforehand in the DFT code, with the same PAW files. A threshold shift is the vacuum step of a blank, which is the same stack with a layer of HfO₂, less this stack's.", "check_against_measurements": "This method missed its check: for six elements, differences between mean shifts were 0.32 V off, where 0.25 was allowed and predicting no change gives 0.44. That supports a large change's direction, and not its size. The other quantities are unchecked. Measured with Al alone, in other stacks: +40 mV for each 10¹⁴/cm² (Suarez-Segovia et al., IEEE Electron Device Letters), and +0.12 V for 0.56 nm of its oxide (Zheng et al., IEEE Transactions on Electron Devices, 2022). No measured shift was compared for Lu.", "limits": "There is no silicon channel, gate metal or fixed charge, and the layer was put at the interface by hand. The potentials have no explicit long-range electrostatics. PET-MAD's energies favour large dipoles more than r²SCAN's do, so it probably exaggerates differences between layers. The slab's free faces can set its gap. The melt's height is fixed by an assumed volume for each oxide, which the added thickness mostly repeats.", "note": "This is one small glass. Its step scatters from glass to glass by 0.6 to 1.2 V, depending on the layer, so only the mean of many is a prediction. A state's shares are as the DFT code divides it among the atoms, and another division would give other shares.", "zero_of_the_shifts": "The blank only adds HfO₂ to HfO₂, which should shift nothing, yet its vacuum step lies 0.26 ± 0.05 V from that of the stack with no layer, for an unknown cause. So the zero of these shifts is unsure by about that much, and those from the blank were mostly more negative than the measured ones. This layer's mean shift is negative from the blank and positive from the stack with no layer, so the calculation doesn't show which way it moves a threshold.", "threshold_shift_of_all_cells_V": {"mean": -0.041, "standard_error": 0.077, "cells": 127, "mean_from_the_stack_with_no_layer": 0.223}, "r2SCAN": {"vacuum_step_hafnia_less_silica_eV": -1.98, "slab_gap_eV": 3.838, "highest_filled_state_shares": {"Si": 0.0, "O": 0.93, "Hf": 0.02, "Al": 0.04, "Lu": 0.01}, "lowest_empty_state_shares": {"Si": 0.0, "O": 0.39, "Hf": 0.6, "Al": 0.0, "Lu": 0.0}, "threshold_shift_V": -0.041, "largest_force_left_eV_per_angstrom": 0.097, "dopants": {"Al": {"effective_coordination_number": 4.27, "oxygen_bond_angstrom": 1.824, "share_of_its_oxygens_on_Si": 0.26, "share_of_its_oxygens_on_Hf": 0.7}, "Lu": {"effective_coordination_number": 4.72, "oxygen_bond_angstrom": 2.191, "share_of_its_oxygens_on_Si": 0.4, "share_of_its_oxygens_on_Hf": 0.7}}, "Si_O_Si_bridges": 41, "oxygens_on_one_Si": 14, "O_O_bonds": 0}, "structure_from_the_learned_potentials": {"cell_angstrom": [10.5, 10.5, 29.0], "elements": "Si O O Si O O Si O O O O O O O O O O O Si Si O Si O O O O Si Si O O Si O O Si Si O Si O Si Si O O O O Si Si O O O O O O O Si Si O O O Si Si Si O O Si O O O Si O O O Si O Hf Hf O Hf O O O Hf O O Hf O O O O O O Hf Hf Hf O O O O Hf O Hf Hf O O Hf Hf O O Hf O Hf Hf O Hf O Hf O Hf O O O O O Hf O O Hf O O O Hf O O O O O O O O O O O Hf O Hf O O O O O Al Lu Al O Lu Al O Al O Al Al O O O O", "tags": "11011001011100100110111101100100010001010000011110010010001101101000101011122212211221222112121122221112122112222112111122112212112121122122111211111111111111111111", "positions_angstrom": [[5.45, 9.064, 10.925], [3.17, 6.643, 10.004], [6.627, 9.704, 5.576], [9.274, 2.693, 11.868], [7.893, 6.325, 12.288], [6.718, 4.893, 7.77], [4.509, 2.993, 8.483], [5.908, 2.871, 9.296], [7.6, 8.615, 7.868], [7.743, 2.168, 11.96], [5.768, 7.426, 11.073], [6.776, 9.638, 10.2], [5.556, 5.339, 5.432], [1.045, 4.351, 6.093], [4.202, 9.612, 9.99], [8.348, 3.036, 8.433], [1.243, 9.675, 5.707], [7.074, 4.924, 10.301], [1.73, 6.594, 10.824], [0.204, 8.68, 6.483], [5.286, 9.869, 12.343], [5.806, 9.335, 16.457], [2.262, 0.518, 12.523], [0.759, 7.8, 10.309], [4.457, 6.346, 7.552], [4.105, 6.432, 16.042], [10.428, 1.453, 16.065], [7.862, 9.688, 6.652], [9.864, 2.401, 6.396], [1.125, 5.109, 10.436], [4.021, 10.445, 8.592], [7.293, 3.114, 5.985], [2.915, 6.08, 5.459], [0.812, 3.575, 10.004], [3.371, 5.82, 8.615], [4.822, 3.277, 6.903], [7.117, 3.914, 9.013], [10.291, 1.463, 12.204], [1.555, 5.878, 6.349], [7.12, 6.453, 10.884], [3.652, 4.265, 9.032], [3.831, 10.454, 5.472], [1.917, 5.953, 7.93], [3.85, 1.557, 8.682], [6.113, 4.17, 6.431], [1.235, 1.094, 11.479], [8.07, 7.264, 9.885], [2.13, 10.404, 19.455], [6.301, 8.285, 15.343], [1.891, 1.73, 6.325], [5.171, 9.845, 7.611], [1.731, 2.511, 10.82], [8.015, 0.734, 7.141], [0.844, 2.901, 6.829], [8.873, 5.48, 13.271], [9.223, 9.119, 5.975], [2.683, 10.059, 7.757], [0.941, 3.118, 8.443], [0.305, 9.204, 9.672], [7.936, 8.802, 9.441], [2.395, 0.167, 6.27], [1.867, 6.895, 12.384], [8.14, 4.572, 19.522], [8.362, 2.306, 6.962], [1.082, 10.49, 10.261], [4.749, 7.971, 5.553], [0.517, 7.113, 6.091], [4.431, 6.442, 5.938], [9.25, 9.573, 9.936], [0.293, 8.938, 8.09], [9.769, 3.303, 10.455], [5.069, 9.499, 6.012], [10.46, 7.245, 19.921], [6.236, 1.92, 19.362], [8.901, 0.297, 18.373], [3.763, 9.027, 21.748], [4.881, 7.278, 22.037], [6.246, 0.275, 23.509], [9.808, 2.783, 15.437], [3.762, 5.532, 21.749], [4.878, 0.277, 22.034], [2.607, 9.516, 16.967], [2.767, 2.088, 18.286], [7.544, 9.021, 23.138], [3.763, 2.029, 21.747], [1.19, 0.644, 15.552], [9.014, 5.524, 21.749], [6.29, 2.021, 21.551], [8.688, 0.271, 23.56], [4.95, 8.761, 17.765], [8.483, 9.177, 15.241], [2.296, 9.025, 23.142], [6.593, 1.076, 13.145], [3.439, 3.779, 23.561], [0.977, 7.613, 16.613], [7.235, 9.717, 17.208], [8.688, 3.77, 23.558], [4.878, 3.78, 22.035], [8.693, 7.273, 23.566], [7.541, 2.02, 23.135], [9.592, 7.312, 17.879], [9.231, 0.316, 16.239], [2.801, 5.346, 18.069], [2.293, 2.027, 23.137], [9.244, 3.786, 18.179], [0.997, 3.778, 23.511], [9.015, 9.021, 21.748], [1.335, 5.673, 19.429], [5.702, 5.394, 17.666], [10.132, 7.273, 22.04], [10.128, 3.772, 22.035], [1.044, 9.016, 21.558], [7.544, 5.522, 23.138], [8.516, 7.336, 16.218], [2.902, 7.495, 17.224], [3.445, 7.28, 23.568], [1.233, 1.785, 19.458], [5.244, 7.23, 19.98], [10.166, 0.518, 19.962], [10.224, 9.171, 18.31], [6.292, 9.019, 21.554], [6.251, 7.273, 23.511], [3.67, 0.368, 18.079], [4.928, 0.248, 19.791], [6.247, 3.776, 23.509], [2.293, 5.528, 23.141], [2.268, 7.6, 19.184], [1.04, 2.021, 21.553], [0.384, 3.722, 19.756], [6.428, 5.545, 19.475], [6.291, 5.523, 21.553], [10.498, 1.866, 17.726], [1.041, 5.521, 21.555], [5.357, 1.636, 17.598], [10.448, 5.495, 17.964], [3.439, 0.279, 23.559], [9.013, 2.02, 21.745], [7.673, 7.387, 18.905], [1.002, 7.272, 23.516], [0.998, 0.277, 23.51], [4.86, 0.007, 15.859], [6.328, 8.844, 19.392], [7.756, 5.02, 14.401], [10.129, 0.272, 22.036], [8.004, 2.142, 18.399], [10.089, 6.384, 13.737], [6.986, 2.224, 14.95], [9.381, 3.979, 12.872], [7.691, 10.129, 13.771], [5.281, 2.038, 15.685], [6.658, 6.167, 15.907], [4.132, 4.872, 16.943], [10.329, 8.875, 14.57], [3.625, 10.206, 13.728], [1.264, 9.312, 15.707], [4.492, 3.557, 15.935], [0.925, 7.56, 13.716], [2.296, 8.584, 14.436], [1.099, 8.916, 19.658], [8.193, 3.48, 15.244], [7.448, 0.038, 19.692], [8.055, 4.41, 16.747], [5.397, 3.735, 19.882], [4.815, 1.526, 13.944]]}, "structure_after_r2SCAN": {"cell_angstrom": [10.5, 10.5, 29.0], "elements": "Si O O Si O O Si O O O O O O O O O O O Si Si O Si O O O O Si Si O O Si O O Si Si O Si O Si Si O O O O Si Si O O O O O O O Si Si O O O Si Si Si O O Si O O O Si O O O Si O Hf Hf O Hf O O O Hf O O Hf O O O O O O Hf Hf Hf O O O O Hf O Hf Hf O O Hf Hf O O Hf O Hf Hf O Hf O Hf O Hf O O O O O Hf O O Hf O O O Hf O O O O O O O O O O O Hf O Hf O O O O O Al Lu Al O Lu Al O Al O Al Al O O O O", "tags": "11011001011100100110111101100100010001010000011110010010001101101000101011122212211221222112121122221112122112222112111122112212112121122122111211111111111111111111", "positions_angstrom": [[5.453, 8.93, 10.899], [3.138, 6.604, 10.017], [6.627, 9.704, 5.576], [9.318, 2.389, 11.895], [7.922, 6.078, 12.377], [6.718, 4.893, 7.77], [4.509, 2.993, 8.483], [5.904, 2.88, 9.296], [7.6, 8.615, 7.868], [7.818, 1.794, 12.036], [5.81, 7.296, 11.066], [6.788, 9.545, 10.229], [5.556, 5.339, 5.432], [1.045, 4.351, 6.093], [4.231, 9.565, 9.975], [8.348, 3.036, 8.433], [1.243, 9.675, 5.707], [7.153, 4.866, 10.317], [1.68, 6.468, 10.789], [0.204, 8.68, 6.483], [5.312, 9.623, 12.372], [5.994, 8.804, 16.571], [2.388, 0.369, 12.521], [0.702, 7.672, 10.284], [4.457, 6.346, 7.552], [4.406, 5.869, 16.203], [10.644, 0.917, 16.16], [7.862, 9.688, 6.652], [9.864, 2.401, 6.396], [1.083, 4.979, 10.423], [4.021, 10.445, 8.592], [7.293, 3.114, 5.985], [2.915, 6.08, 5.459], [0.806, 3.431, 10.027], [3.371, 5.82, 8.615], [4.822, 3.277, 6.903], [7.117, 3.914, 9.013], [10.391, 1.216, 12.233], [1.555, 5.878, 6.349], [7.195, 6.364, 10.947], [3.652, 4.265, 9.032], [3.831, 10.454, 5.472], [1.917, 5.953, 7.93], [3.85, 1.557, 8.682], [6.113, 4.17, 6.431], [1.334, 0.934, 11.486], [8.138, 7.225, 9.972], [2.4, 9.783, 19.566], [6.49, 7.782, 15.436], [1.891, 1.73, 6.325], [5.171, 9.845, 7.611], [1.761, 2.374, 10.822], [8.015, 0.734, 7.141], [0.844, 2.901, 6.829], [8.897, 5.158, 13.324], [9.223, 9.119, 5.975], [2.683, 10.059, 7.757], [0.941, 3.118, 8.443], [0.31, 9.11, 9.68], [7.959, 8.744, 9.451], [2.395, 0.167, 6.27], [1.829, 6.688, 12.354], [8.442, 4.019, 19.583], [8.362, 2.306, 6.962], [1.165, 10.339, 10.274], [4.749, 7.971, 5.553], [0.517, 7.113, 6.091], [4.431, 6.442, 5.938], [9.266, 9.533, 9.948], [0.293, 8.938, 8.09], [9.782, 3.064, 10.5], [5.069, 9.499, 6.012], [10.722, 6.624, 20.028], [6.521, 1.285, 19.496], [9.171, -0.309, 18.491], [4.084, 8.37, 21.874], [5.201, 6.621, 22.163], [6.566, -0.382, 23.635], [10.008, 2.259, 15.561], [4.082, 4.875, 21.875], [5.199, -0.38, 22.16], [2.816, 8.932, 17.088], [3.039, 1.496, 18.455], [7.865, 8.364, 23.264], [4.084, 1.372, 21.873], [1.417, 0.116, 15.643], [9.334, 4.867, 21.875], [6.61, 1.364, 21.677], [9.009, -0.386, 23.686], [5.18, 8.163, 17.874], [8.613, 8.701, 15.341], [2.616, 8.368, 23.268], [6.733, 0.632, 13.231], [3.76, 3.122, 23.687], [1.216, 7.017, 16.665], [7.44, 9.198, 17.286], [9.009, 3.112, 23.685], [5.198, 3.123, 22.161], [9.014, 6.616, 23.692], [7.861, 1.363, 23.261], [9.875, 6.706, 17.903], [9.443, -0.208, 16.357], [3.036, 4.771, 18.18], [2.613, 1.37, 23.263], [9.496, 3.195, 18.224], [1.317, 3.121, 23.637], [9.335, 8.364, 21.874], [1.572, 5.051, 19.545], [5.949, 4.715, 17.808], [10.453, 6.616, 22.166], [10.449, 3.115, 22.162], [1.364, 8.359, 21.684], [7.864, 4.865, 23.264], [8.731, 6.849, 16.314], [3.131, 6.912, 17.34], [3.765, 6.623, 23.694], [1.487, 1.17, 19.575], [5.526, 6.596, 20.105], [10.46, -0.151, 20.081], [10.492, 8.559, 18.386], [6.612, 8.362, 21.68], [6.572, 6.616, 23.637], [3.934, -0.222, 18.2], [5.214, -0.39, 19.909], [6.567, 3.119, 23.635], [2.613, 4.871, 23.267], [2.504, 6.997, 19.278], [1.36, 1.364, 21.679], [0.622, 3.097, 19.891], [6.7, 4.913, 19.593], [6.611, 4.866, 21.679], [10.767, 1.279, 17.827], [1.362, 4.864, 21.681], [5.627, 1.088, 17.753], [10.722, 4.885, 18.055], [3.759, -0.378, 23.685], [9.333, 1.363, 21.871], [7.909, 6.778, 18.941], [1.322, 6.615, 23.642], [1.318, -0.38, 23.636], [5.025, -0.504, 16.056], [6.586, 8.215, 19.5], [7.854, 4.616, 14.495], [10.449, -0.385, 22.162], [8.3, 1.544, 18.579], [10.138, 6.029, 13.787], [7.2, 1.759, 15.053], [9.413, 3.642, 12.947], [7.824, 9.674, 13.863], [5.515, 1.509, 15.843], [6.833, 5.683, 16.078], [4.363, 4.285, 17.081], [10.483, 8.429, 14.731], [3.624, 9.923, 13.787], [1.472, 8.778, 15.843], [4.628, 2.958, 16.082], [0.99, 7.202, 13.773], [2.424, 8.171, 14.465], [1.346, 8.31, 19.767], [8.415, 3.033, 15.272], [7.74, -0.62, 19.804], [8.321, 3.903, 16.818], [5.691, 3.092, 20.038], [5.0, 1.046, 14.132]]}, "run_times": ["melt and quench of 2 cells with the learned potential PET-MAD, 64 runs (164 atoms): 2,126 to 6,002 s each on 4 vCPUs (AMD EPYC, Intel Xeon).", "r²SCAN relaxation, 128 runs (164 atoms): 113 to 1,000 s each on 16 vCPUs (AMD EPYC, Intel Xeon).", "HSE06 single point, 4 runs (164 atoms): 379 to 558 s each on 16 vCPUs (AMD EPYC)."]}